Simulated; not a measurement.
{"property": "core-level binding energies and their shifts (XPS)", "surface": "amorphous InGaZnO₄ with 6.9 OH per nm²", "species": "SiH2Cl2 (dichlorosilane), after a reaction on the surface. It is split into ClH2Si (bonded to the surface's O) and Cl (bonded to the surface's Ga). Within the adsorbate 1 Si–Cl bond opened. Within the slab 1 Ga–O bond opened.", "structure_from": "r²SCAN+rVV10 in our DFT code relaxed it, after a search with a learned potential. That search was for the whole adsorbate and met this product on the way, so other products may lie lower, and the barrier to it wasn't calculated. In that functional it lies at -2.19 eV from the clean slab and the free adsorbate.", "series": ["Core levels of the products of the adsorption of the chlorosilanes on amorphous InGaZnO₄ with 6.9 OH per nm², changing the number of Cl", "Core levels of the products of the adsorption of the disubstituted silanes, SiH2X2, on amorphous InGaZnO₄ with 6.9 OH per nm², changing the group X", "Core levels of the products of the adsorption of SiH2Cl2 on hydroxylated amorphous oxides, changing the oxide"], "slab": "The slab was cut from a glass that the learned potential PET-MAD-S 1.6 quenched from the melt, and that r²SCAN+rVV10 relaxed to zero stress. Its lower part is held, and carries three split water molecules. That potential placed the water, and annealed the slab, and r²SCAN+rVV10 then chose among several forms. Here its cell has 55 O, 12 Zn, 12 In, 12 Ga, 16 H, Si and 2 Cl in all, on 1.16 nm², which makes 0.86 of the added species per nm². This is one patch of 1.2 nm² of one glass, whose sites differ from each other and from other patches'. The clean face is metastable, as a rearranged form of a slab of 105 atoms lies about 0.4 eV lower in r²SCAN+rVV10.", "definition": "A binding energy is the energy that takes one electron out of that atom's core shell, with the other electrons relaxed and the nuclei held, as in the main line of an X-ray photoelectron spectrum (XPS). It counts from the clean face's vacuum level, with the substrate's own lines held where they are on the clean face, as spectra are aligned in practice. A measured spectrum counts from the sample's Fermi level, and so lies several eV lower, so it's the distances between the lines here, the substrate's included, that compare with one. A shift is this line less the other, so that a positive one is a higher binding energy. Its initial-state part is the change in the depth of the shell's Kohn–Sham level without a hole, and its final-state part is the rest, which is negative where the hole is better screened. Satellites, multiplets and vibrations are left out.", "method": "Plane-wave PAW DFT in VASP 6.6.1, in r²SCAN, HSE06 and PBEsol, all on that one structure, with a cutoff of 450 eV, real-space projectors, Gaussian smearing of 0.05 eV, the Γ point, and the Coulomb kernel cut off across the vacuum. The PAW files are O, Zn, In_d, Ga_d, H, Si_GW and Cl_GW. Each energy is the difference of two self-consistent total energies, with and without the hole (ΔSCF). The hole is spherical and has no spin, and the rest of the core is frozen. The runs have no spin. The electron leaves the slab. Our own classical correction turns the thin slab, with a hole in every cell, into a thick solid with one hole. It treats the hole as a charge in a layered dielectric (after Komsa and Pasquarello, Phys. Rev. Lett. 110, 095505, 2013), whose permittivity is the slab's own answer to a field in r²SCAN. With a hole the bands' fillings are held, with few or no empty bands, so VASP's warnings of too few bands and of their order are expected. The energy is minimised until a step gains under 3 meV, or for at most 16 steps (twice, if those still gain over 30), in PBEsol from the ground state's orbitals, and then in each other functional from the last one's. That aims at the state which grows out of the ground state, though where the hole pulls an empty level down, electrons can drift into it. Charges are Bader's, from critic2, and count the hole's own. They're only a rough guide to a shift, since a hole makes its atom's basin swell, and the border between two atoms of one element moves easily. So a species' gain of Bader electrons overstates what the hole draws from the slab, most of all where its atom is bonded to the surface. A bond here is a distance within about 0.4 Å of the sum of two covalent radii. For H that is 0.3 Å, so a line's fragment may be named without an H that bridges to the surface.", "scale": "The calculation gives only differences, so each functional is made to match one measured line of each element, which no shift depends on: Si 2p3/2 at 107.1 eV in SiH4 gas (our estimate from the 107.3 eV that Ozaki et al., 2016 give for Si 2p, which we take for the doublet's centre); Cl 2p3/2 at 207.39 eV in HCl gas (as given by Beach, 1985); O 1s at 539.9 eV in H2O gas (as given by Ozaki et al., 2016); Ga 2p3/2 at 1116.4 eV from the Fermi level in gallium (as given by the X-Ray Data Booklet), with HSE06 made to match r²SCAN on GaMe3 gas instead; In 3d5/2 at 443.9 eV from the Fermi level in indium (as given by the X-Ray Data Booklet), with HSE06 made to match r²SCAN on InMe3 gas instead; Zn 2p3/2 at 1021.8 eV from the Fermi level in zinc (as given by the X-Ray Data Booklet), with HSE06 made to match r²SCAN on ZnMe2 gas instead. ", "known_errors": "Our lab check was on OH, water and small molecules on oxides, half of them on TiO₂. r²SCAN missed 14 measured shifts between two lines of one element in one sample by 0.30 eV on average, or 11% of their mean size (HSE06 by 0.31 eV and PBEsol by 0.29 eV), and by 1.1 at most, and had the right sign in 14 of the 14 of 0.2 eV or more. It missed 4 distances between lines of unlike elements by 0.34 eV on average, or 0.16% (HSE06 by 0.26 eV and PBEsol by 0.53 eV), and by 0.5 at most. That met our own marks. It had no case like this one, with such a species on this sort of substrate, so these values' errors may be larger. The scale of Ga, In and Zn is set in a metallic crystal, and carries over to other materials less well. On such scales r²SCAN's binding energies of gases were off from measurements by -0.1 to +0.1 eV for Sn, -1.2 to -0.3 eV for Ti, -1.1 to -0.3 eV for Cr, +0.3 to +0.4 eV for Fe and +0.2 to +0.9 eV for Co (at most 0.3%), and no other element was tested. A distance between such a line and another element's has that error too, and shifts between like compounds should be surer. On the molecules by which we chose the PAW files, r²SCAN's shifts differed on average from those of all-electron PySCF, whose whole core relaxes, by 0.18 eV for Si (7%; 6 molecules; 0.11 eV in the final-state part alone), 0.09 eV for Cl (3%; 7 molecules; 0.03 eV in the final-state part alone), 0.03 eV for O (2%; 8 molecules; 0.05 eV in the final-state part alone), 0.04 eV for Ga (2%; 4 molecules; 0.29 eV in the final-state part alone), 0.04 eV for In (2%; 3 molecules; 0.08 eV in the final-state part alone) and 0.14 eV for Zn (6%; 3 molecules; 0.29 eV in the final-state part alone). In tests on a few insulators and semiconductors, a line moved by 0.03 eV on average and 0.16 at most with the holes twice as far apart, at the same coverage (21 holes, in PBEsol); by 0.03 eV on average and 0.10 at most with a thicker slab (9 holes, in PBEsol); by 0.01 eV on average and 0.08 at most with a finer k-mesh (15 holes, in PBEsol); by 0.03 eV on average and 0.13 at most with a cutoff of 600 eV and exact projectors (9 holes, in r²SCAN). Between our thin slabs of one compound, the distance of the substrate's own lines from each other varies by up to about 0.4 eV (0.7 in SrTiO₃). No shift of a surface species from a free molecule was checked against measurements, and such a one also has the error of the face's vacuum level. The lines are for this coverage, and include the field of the species in the other cells. In three PBEsol tests outside metals, a quarter of the coverage moved a line by 0.14 to 0.37 eV, or 14 to 27% of the species' change to the vacuum level. A line also depends on its structure: bonds 0.02 Å shorter moved one molecule's Hf 4f by 0.22 eV.", "substrate": {"about": "Its own lines are of a hole on one atom near the clean slab's middle, which is only 5 Å under its outermost atoms, moved by their initial-state shifts to the mean of that element's atoms there.", "binding_energy_eV": {"In 3d5/2": {"r²SCAN": 448.97, "HSE06": 449.05, "PBEsol": 448.82}, "Ga 2p3/2": {"r²SCAN": 1121.72, "HSE06": 1121.84, "PBEsol": 1121.49}, "Zn 2p3/2": {"r²SCAN": 1025.85, "HSE06": 1025.97, "PBEsol": 1025.75}, "O 1s": {"r²SCAN": 534.55, "HSE06": 534.54, "PBEsol": 534.64}}, "standard_deviation_of_those_atoms'_levels_in_r²SCAN_eV": {"In": 0.35, "Ga": 0.36, "Zn": 0.21, "O": 0.43}, "electronic_permittivity_in_the_slab's_middle_in_r²SCAN": 4.0, "change_of_the_vacuum_level_from_the_clean_face's_in_r²SCAN_eV": 0.48}, "lines": [{"line": "Si 2p3/2", "atom": "Si1", "which_is": "Si in ClH2Si, bonded to 2 H and Cl, and to O of the surface", "atoms_like_it_with_itself": 1, "bond_lengths_ang": {"H": [1.47, 1.48], "Cl": [2.08], "surface O": [1.63]}, "height_over_the_clean_face's_outermost_heavy_atom_ang": 0.8, "binding_energy_eV": {"r²SCAN": 106.78, "HSE06": 106.86, "PBEsol": 106.62}, "shifts": [{"from": "free SiH2Cl2's Si bonded to 2 H and 2 Cl", "eV": {"r²SCAN": -2.07, "HSE06": -2.03, "PBEsol": -2.12}, "initial-state_part_in_r²SCAN_eV": -1.01, "final-state_part_in_r²SCAN_eV": -1.06}], "in_r²SCAN": {"bader_charge_without_and_with_the_hole_e": [2.84, 2.33], "species'_gain_of_bader_electrons_with_the_hole": 0.3, "correction_for_the_hole's_images_already_included_eV": 2.98}}, {"line": "Cl 2p3/2", "atom": "Cl2", "which_is": "Cl, bonded to Ga of the surface", "atoms_like_it_with_itself": 1, "bond_lengths_ang": {"surface Ga": [2.17]}, "height_over_the_clean_face's_outermost_heavy_atom_ang": 1.0, "binding_energy_eV": {"r²SCAN": 203.51, "HSE06": 203.54, "PBEsol": 203.48}, "shifts": [{"from": "free SiH2Cl2's Cl bonded to Si", "eV": {"r²SCAN": -2.94, "HSE06": -2.89, "PBEsol": -2.98}, "initial-state_part_in_r²SCAN_eV": -1.6, "final-state_part_in_r²SCAN_eV": -1.34}], "in_r²SCAN": {"bader_charge_without_and_with_the_hole_e": [-0.63, 0.11], "species'_gain_of_bader_electrons_with_the_hole": 0.24, "correction_for_the_hole's_images_already_included_eV": 2.96}}, {"line": "Cl 2p3/2", "atom": "Cl3", "which_is": "Cl in ClH2Si, bonded to Si", "atoms_like_it_with_itself": 1, "bond_lengths_ang": {"Si": [2.08]}, "height_over_the_clean_face's_outermost_heavy_atom_ang": 0.4, "binding_energy_eV": {"r²SCAN": 204.58, "HSE06": 204.59, "PBEsol": 204.52}, "shifts": [{"from": "free SiH2Cl2's Cl bonded to Si", "eV": {"r²SCAN": -1.87, "HSE06": -1.84, "PBEsol": -1.93}, "initial-state_part_in_r²SCAN_eV": -0.66, "final-state_part_in_r²SCAN_eV": -1.21}], "in_r²SCAN": {"bader_charge_without_and_with_the_hole_e": [-0.76, 0.01], "species'_gain_of_bader_electrons_with_the_hole": 0.13, "correction_for_the_hole's_images_already_included_eV": 2.95}}, {"line": "O 1s", "atom": "O4", "which_is": "surface O bonded to Zn and Ga, and to Si of the species", "atoms_like_it_with_itself": 1, "bond_lengths_ang": {"Zn": [1.94], "Ga": [2.01], "species Si": [1.63]}, "height_over_the_clean_face's_outermost_heavy_atom_ang": -0.5, "binding_energy_eV": {"r²SCAN": 536.33, "HSE06": 536.31, "PBEsol": 536.36}, "shifts": [{"from": "the substrate's own line", "eV": {"r²SCAN": 1.78, "HSE06": 1.77, "PBEsol": 1.72}, "initial-state_part_in_r²SCAN_eV": 0.83, "final-state_part_in_r²SCAN_eV": 0.95}], "in_r²SCAN": {"bader_charge_without_and_with_the_hole_e": [-1.47, -0.88], "correction_for_the_hole's_images_already_included_eV": 2.82}}, {"line": "Ga 2p3/2", "atom": "Ga5", "which_is": "surface Ga bonded to 3 O, and to Cl of the species", "atoms_like_it_with_itself": 1, "bond_lengths_ang": {"O": [1.83, 1.85, 1.91], "species Cl": [2.17]}, "height_over_the_clean_face's_outermost_heavy_atom_ang": -1.1, "binding_energy_eV": {"r²SCAN": 1122.42, "HSE06": 1122.55, "PBEsol": 1122.18}, "shifts": [{"from": "the substrate's own line", "eV": {"r²SCAN": 0.7, "HSE06": 0.71, "PBEsol": 0.69}, "initial-state_part_in_r²SCAN_eV": 0.37, "final-state_part_in_r²SCAN_eV": 0.33}], "in_r²SCAN": {"bader_charge_without_and_with_the_hole_e": [1.83, 2.2], "correction_for_the_hole's_images_already_included_eV": 2.75}}], "agreement_of_the_functionals": {"shifts_whose_sign_they_agree_on": 5, "shifts_whose_sign_they_disagree_on": 0, "their_mean_span": "0.07 eV, or 4% of the shifts' mean size"}, "clean_face's_top_atoms'_binding_energies_in_r²SCAN_eV": ["O bonded to H, Ga and In, 2.7 Å deep: 535.99", "O bonded to H, Ga and In, 0.3 Å deep: 537.20", "Ga bonded to 4 O, 2.0 Å deep: 1121.90", "Ga bonded to 4 O, 2.5 Å deep: 1122.23", "O bonded to H and Ga, 0.0 Å deep: 536.09", "O bonded to H and Ga, 0.4 Å deep: 536.46", "O bonded to H and 2 Zn, 1.8 Å deep: 536.45", "O bonded to H, In and Zn, 0.5 Å deep: 535.83", "Ga bonded to 5 O, 1.8 Å deep: 1122.26"], "structure": {"about": "In Å, with z along the outward normal. The atoms with lines are numbered, and the rest of the species and the slab's nearest atoms follow.", "cell_ang": [[10.829, 0.0, 0.0], [0.318, 10.751, 0.0], [0.0, 0.0, 24.0]], "atoms": ["Si1 0.00 0.00 0.00", "Cl2 -3.70 -1.04 0.19", "Cl3 1.98 -0.46 -0.42", "O4 -0.90 0.01 -1.36", "Ga5 -4.04 -0.68 -1.92", "H 0.02 1.38 0.54", "H -0.46 -0.97 1.00", "O -5.72 -1.25 -2.37", "O -3.60 1.04 -2.45", "O -2.71 -1.74 -2.79", "Zn -1.77 1.61 -2.04", "Ga -0.81 -1.47 -2.72", "H -5.99 -0.85 -3.20", "H 0.66 0.50 -3.26", "H -1.06 -2.85 -0.64", "O 0.15 -0.18 -3.75", "H 2.76 -2.73 -1.50", "O -0.31 -2.64 -1.21", "H 2.32 1.89 -1.86", "O -1.93 3.27 -0.99", "Ga -3.36 -3.39 -3.38", "O 1.84 1.86 -2.70", "Ga -4.88 2.38 -2.73", "O -4.59 -1.06 -5.17", "H -2.58 3.27 -0.28", "H 0.06 4.45 -0.76", "O -1.08 2.77 -3.50", "O 2.68 -3.51 -2.08"]}, "run_times": ["the ground state of a slab in VASP, in PBEsol and then r²SCAN and then HSE06, with its answer to a field (110 atoms): 1,668 s on 16 vCPUs (Intel Xeon).", "a core hole of a slab in VASP, in PBEsol and then r²SCAN and then HSE06, 5 runs (110 atoms): 1,284 to 2,127 s each on 16 vCPUs (AMD EPYC, Intel Xeon)."]}